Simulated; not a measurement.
{"formula": "C6H20N2S6", "space_group": "P2/c", "property": "Bader charges", "method": {"name": "r²SCAN+rVV10, with Bader's analysis of the density", "program": "our DFT code", "known_error": "In our tests on over 100 crystals, our DFT code's and VASP's mean charges of an element differed by 0.01 e in the median, and by about 0.3 e at most, in perchlorates, where our DFT code's match a calculation with all the electrons."}, "notes": ["Sites are numbered by element in the order of the structure's list, and are given only where an element's atoms differ by 0.05 e or more.", "A Bader charge is not an oxidation state: in a salt it's usually smaller, and in an alloy it also counts how the atoms share the space.", "Our own script averages the atoms' charges, and gives any maximum of the density on a bond between two like atoms of a non-metal or metalloid to those atoms.", "The remaining notes are on the crystal's structure and ground state.", "In a crystal of molecules, the gap in r²SCAN+rVV10 was typically 35 to 45% narrower than by G₀W₀ in our tests."], "values": {"mean_charges_e": {"C": 0.24, "H": 0.11, "N": -1.1, "S": -0.25}, "charges_of_unlike_sites_e": {"H1": 0.08, "H2": 0.08, "H3": 0.08, "H4": 0.06, "H5": 0.46, "H6": 0.07, "H7": 0.06, "H8": 0.07, "H9": 0.06, "H10": 0.07, "S1": -0.52, "S2": -0.1, "S3": -0.11}, "mean_basin_volumes_Å3": {"C": 9.3, "H": 6.0, "N": 8.8, "S": 29.0}}, "structure": {"cell": {"a": 10.18, "b": 5.584, "c": 13.137, "beta": 97.96}, "sites": [["C", "4g", 0.0907, 0.1178, 0.389], ["C", "4g", 0.1961, 0.2477, 0.9662], ["C", "4g", 0.3239, 0.0359, 0.3759], ["H", "4g", -0.0064, 0.0329, 0.3817], ["H", "4g", 0.0977, 0.3251, 0.9646], ["H", "4g", 0.095, 0.2463, 0.3271], ["H", "4g", 0.1135, 0.207, 0.4633], ["H", "4g", 0.1643, 0.1693, 0.8122], ["H", "4g", 0.2269, 0.1581, 0.0393], ["H", "4g", 0.2674, 0.3867, 0.9541], ["H", "4g", 0.3158, 0.1515, 0.3086], ["H", "4g", 0.3532, 0.1393, 0.4457], ["H", "4g", 0.3945, 0.1073, 0.8685], ["N", "4g", 0.1917, 0.0712, 0.8815], ["S", "4g", 0.1412, 0.3892, 0.6829], ["S", "4g", 0.3202, 0.2832, 0.6441], ["S", "4g", 0.4586, 0.4515, 0.1713]], "relaxed_in": "r²SCAN+rVV10", "starting_structure": "a calculated one from the Materials Project"}, "ground_state": {"method": "r²SCAN+rVV10", "program": "our DFT code", "energy_above_hull_meV_per_atom": 81, "magnetic_order": "none"}, "run_times": {"this_property": ["Our DFT code, r²SCAN+rVV10 single point with Bader charges (68 atoms, 60 k-points): 34 s on 16 vCPUs (Intel Xeon)."]}}